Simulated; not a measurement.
{"material": "amorphous Ga₀.₈Hf₀.₂O₁.₆ on GaN", "family": "amorphous insulators on GaN and silicon carbide", "design": {"channel": "GaN", "host": "Ga", "guest": "Hf", "share": 0.2, "nitrogen": 0}, "what": "one periodic stack of amorphous Ga₀.₈Hf₀.₂O₁.₆ and GaN(0001), with two interfaces", "formula": "Ga156Hf9H18N120O81", "method": "Quenched from the melt with the learned potential PET-MAD, and partly relaxed in r²SCAN with the channel's inner planes held. The barriers use this stack's line-up, HSE06 edges for the channel, and dielectric-dependent PBE0 edges for the vibrating glass. The channel is two mirrored halves, whose backs are capped with hydrogen and face each other across a gap.", "check_against_measurements": {"summary": "Barriers for holes were compared with 18 photoemission values from three groups, mostly of simple oxides on GaN. A change of insulator within one group's values was 0.63 eV off, against 1.03 eV for predicting no change, but among the metal oxides alone it was hardly better than predicting no change. Barriers for electrons failed the same check (1.6 eV off, no better than no change), and oxynitrides, the interface's own dipole and the other properties are unchecked.", "properties": {"barrier for holes": {"bar": "missed, with an error in a change of 0.63 eV, where 0.5 was allowed and predicting no change gives 1.03", "least_change_taken_as_resolved": "0.65 eV"}}, "failed": {"barrier for electrons": "an error in a change of 1.63 eV, against a bar of 0.50 and 1.60 for predicting no change"}}, "known_limit": "Against 12 measured cases on GaN and SiC, ten of this method's conduction edges were within about 0.8 eV, as often high as low. MgO's was about 3 eV too low, and that of an oxide of Al and Ti 1.5 eV too high. So a change in the barrier for electrons between insulators was no better than predicting none.", "caveats": ["By our own rule, a cell is partly crystallised if its cations' strongest Bragg peak is over half a perfect crystal's. Glassy ones have 0.15 to 0.4 of it, and some lie between.", "The hybrid's gaps of these glasses can miss those of real films by about 2 eV either way. Silica's is 9.9 eV against a measured 8.9 (Afanas'ev and Stesmans, 2000), and MgO's barriers on GaN are 2.3 eV for holes and 0.1 for electrons, against a measured 1.2 and 2.8 (Supardan and colleagues, 2019)."], "against_photoemission": "This very pair wasn't compared. In the check's Ga₂O₃ on GaN, the insulator's conduction edge over the channel's valence edge is 0.38 eV below one group's measured value, and the barrier for holes is within 0.1 eV of one group's measured value. This design may miss by another amount.", "quench_ps": 13.8, "partly_crystallised": false, "strongest_bragg_peak_of_the_cations": 0.183, "barriers_ev": {"electrons": 0.874, "holes": 1.048}, "r2scan_gap_at_one_k_point_ev": 1.854, "largest_force_left_ev_angstrom": 0.089, "structure_from_learned_potential": {"lattice_angstrom": [[9.567, 5.524, 0.0], [-9.567, 5.524, 0.0], [0.0, 0.0, 46.661]], "sites_fractional": [["Ga", 0.0073, 0.5015, 0.6024], ["Ga", 0.1726, 0.8354, 0.6006], ["Ga", 0.002, 0.9974, 0.6001], ["Ga", 0.1639, 0.3262, 0.6035], ["Ga", 0.3415, 0.6664, 0.5982], ["Ga", 0.3325, 0.1643, 0.6012], ["Ga", 0.5023, 0.5044, 0.6039], ["Ga", 0.6742, 0.8352, 0.6002], ["Ga", 0.5029, 0.0027, 0.6004], ["Ga", 0.6673, 0.336, 0.6011], ["Ga", 0.8371, 0.6666, 0.6017], ["Ga", 0.8327, 0.1686, 0.6013], ["N", 0.171, 0.6665, 0.5875], ["N", 0.336, 0.0013, 0.5866], ["N", 0.1673, 0.1656, 0.5874], ["N", 0.332, 0.4924, 0.5883], ["N", 0.5073, 0.8374, 0.5869], ["N", 0.4986, 0.3354, 0.5887], ["N", 0.6694, 0.6653, 0.5871], ["N", 0.8379, 0.0046, 0.5874], ["N", 0.6682, 0.1701, 0.5869], ["N", 0.8396, 0.5005, 0.5885], ["N", 0.0034, 0.8305, 0.5873], ["N", 0.0032, 0.3343, 0.5884], ["Ga", 0.1664, 0.6663, 0.5456], ["Ga", 0.3336, 0.0004, 0.5453], ["Ga", 0.1669, 0.167, 0.5458], ["Ga", 0.3332, 0.4974, 0.5461], ["Ga", 0.5015, 0.8346, 0.5453], ["Ga", 0.4996, 0.3339, 0.5464], ["Ga", 0.6666, 0.6657, 0.5458], ["Ga", 0.834, 0.001, 0.5456], ["Ga", 0.667, 0.1673, 0.5455], ["Ga", 0.8345, 0.5002, 0.5462], ["Ga", 0.0002, 0.8326, 0.5456], ["Ga", 0.0009, 0.3337, 0.5463], ["N", 0.0, 0.5, 0.5319], ["N", 0.1667, 0.8333, 0.5319], ["N", 0.0, 0.0, 0.5319], ["N", 0.1667, 0.3333, 0.5319], ["N", 0.3333, 0.6667, 0.5319], ["N", 0.3333, 0.1667, 0.5319], ["N", 0.5, 0.5, 0.5319], ["N", 0.6667, 0.8333, 0.5319], ["N", 0.5, 0.0, 0.5319], ["N", 0.6667, 0.3333, 0.5319], ["N", 0.8333, 0.6667, 0.5319], ["N", 0.8333, 0.1667, 0.5319], ["Ga", 0.0, 0.5, 0.49], ["Ga", 0.1667, 0.8333, 0.49], ["Ga", 0.0, 0.0, 0.49], ["Ga", 0.1667, 0.3333, 0.49], ["Ga", 0.3333, 0.6667, 0.49], ["Ga", 0.3333, 0.1667, 0.49], ["Ga", 0.5, 0.5, 0.49], ["Ga", 0.6667, 0.8333, 0.49], ["Ga", 0.5, 0.0, 0.49], ["Ga", 0.6667, 0.3333, 0.49], ["Ga", 0.8333, 0.6667, 0.49], ["Ga", 0.8333, 0.1667, 0.49], ["N", 0.1667, 0.6667, 0.4763], ["N", 0.3333, 1.0, 0.4763], ["N", 0.1667, 0.1667, 0.4763], ["N", 0.3333, 0.5, 0.4763], ["N", 0.5, 0.8333, 0.4763], ["N", 0.5, 0.3333, 0.4763], ["N", 0.6667, 0.6667, 0.4763], ["N", 0.8333, 1.0, 0.4763], ["N", 0.6667, 0.1667, 0.4763], ["N", 0.8333, 0.5, 0.4763], ["N", 0.0, 0.8333, 0.4763], ["N", 1.0, 0.3333, 0.4763], ["Ga", 0.1667, 0.6667, 0.4343], ["Ga", 0.3333, 1.0, 0.4343], ["Ga", 0.1667, 0.1667, 0.4343], ["Ga", 0.3333, 0.5, 0.4343], ["Ga", 0.5, 0.8333, 0.4343], ["Ga", 0.5, 0.3333, 0.4343], ["Ga", 0.6667, 0.6667, 0.4343], ["Ga", 0.8333, 1.0, 0.4343], ["Ga", 0.6667, 0.1667, 0.4343], ["Ga", 0.8333, 0.5, 0.4343], ["Ga", 0.0, 0.8333, 0.4343], ["Ga", 1.0, 0.3333, 0.4343], ["N", 0.0, 0.5, 0.4206], ["N", 0.1667, 0.8333, 0.4206], ["N", 0.0, 0.0, 0.4206], ["N", 0.1667, 0.3333, 0.4206], ["N", 0.3333, 0.6667, 0.4206], ["N", 0.3333, 0.1667, 0.4206], ["N", 0.5, 0.5, 0.4206], ["N", 0.6667, 0.8333, 0.4206], ["N", 0.5, 0.0, 0.4206], ["N", 0.6667, 0.3333, 0.4206], ["N", 0.8333, 0.6667, 0.4206], ["N", 0.8333, 0.1667, 0.4206], ["Ga", 0.0, 0.5, 0.3787], ["Ga", 0.1667, 0.8333, 0.3787], ["Ga", 0.0, 0.0, 0.3787], ["Ga", 0.1667, 0.3333, 0.3787], ["Ga", 0.3333, 0.6667, 0.3787], ["Ga", 0.3333, 0.1667, 0.3787], ["Ga", 0.5, 0.5, 0.3787], ["Ga", 0.6667, 0.8333, 0.3787], ["Ga", 0.5, 0.0, 0.3787], ["Ga", 0.6667, 0.3333, 0.3787], ["Ga", 0.8333, 0.6667, 0.3787], ["Ga", 0.8333, 0.1667, 0.3787], ["N", 0.1667, 0.6667, 0.365], ["N", 0.3333, 1.0, 0.365], ["N", 0.1667, 0.1667, 0.365], ["N", 0.3333, 0.5, 0.365], ["N", 0.5, 0.8333, 0.365], ["N", 0.5, 0.3333, 0.365], ["N", 0.6667, 0.6667, 0.365], ["N", 0.8333, 1.0, 0.365], ["N", 0.6667, 0.1667, 0.365], ["N", 0.8333, 0.5, 0.365], ["N", 0.0, 0.8333, 0.365], ["N", 1.0, 0.3333, 0.365], ["H", 0.3333, 1.0, 0.3431], ["H", 0.1667, 0.1667, 0.3431], ["H", 0.3333, 0.5, 0.3431], ["H", 0.5, 0.8333, 0.3431], ["H", 0.6667, 0.6667, 0.3431], ["H", 0.6667, 0.1667, 0.3431], ["H", 0.8333, 0.5, 0.3431], ["H", 0.0, 0.8333, 0.3431], ["H", 1.0, 0.3333, 0.3431], ["Ga", 0.0019, 0.506, 0.0007], ["Ga", 0.1577, 0.838, 0.9985], ["Ga", 0.9972, 0.009, 0.001], ["Ga", 0.1651, 0.3403, 0.0015], ["Ga", 0.3319, 0.6712, 0.9996], ["Ga", 0.3369, 0.1663, 0.0037], ["Ga", 0.495, 0.4957, 0.0012], ["Ga", 0.6665, 0.8342, 0.0023], ["Ga", 0.4962, 0.9954, 0.0006], ["Ga", 0.6674, 0.3338, 0.0008], ["Ga", 0.824, 0.6612, 0.9987], ["Ga", 0.8315, 0.1737, 0.0006], ["N", 0.166, 0.6757, 0.0132], ["N", 0.3283, 0.9951, 0.0143], ["N", 0.169, 0.172, 0.0139], ["N", 0.3332, 0.5052, 0.0143], ["N", 0.4993, 0.8326, 0.0143], ["N", 0.5023, 0.3336, 0.0154], ["N", 0.6616, 0.6641, 0.0139], ["N", 0.8307, 0.0061, 0.0146], ["N", 0.6613, 0.1643, 0.0138], ["N", 0.8337, 0.5028, 0.014], ["N", 0.9901, 0.8342, 0.0121], ["N", 0.998, 0.3366, 0.0145], ["Ga", 0.1669, 0.6683, 0.0552], ["Ga", 0.3325, 0.9983, 0.056], ["Ga", 0.1669, 0.1676, 0.056], ["Ga", 0.3339, 0.5013, 0.0559], ["Ga", 0.4995, 0.8329, 0.0559], ["Ga", 0.5011, 0.3339, 0.0566], ["Ga", 0.6664, 0.666, 0.0558], ["Ga", 0.8331, 0.0012, 0.0561], ["Ga", 0.6659, 0.1662, 0.0557], ["Ga", 0.8337, 0.5007, 0.0556], ["Ga", 0.9987, 0.8328, 0.055], ["Ga", 0.9996, 0.3337, 0.0561], ["N", 0.0, 0.5, 0.0694], ["N", 0.1667, 0.8333, 0.0694], ["N", 0.0, 0.0, 0.0694], ["N", 0.1667, 0.3333, 0.0694], ["N", 0.3333, 0.6667, 0.0694], ["N", 0.3333, 0.1667, 0.0694], ["N", 0.5, 0.5, 0.0694], ["N", 0.6667, 0.8333, 0.0694], ["N", 0.5, 0.0, 0.0694], ["N", 0.6667, 0.3333, 0.0694], ["N", 0.8333, 0.6667, 0.0694], ["N", 0.8333, 0.1667, 0.0694], ["Ga", 0.0, 0.5, 0.1113], ["Ga", 0.1667, 0.8333, 0.1113], ["Ga", 0.0, 0.0, 0.1113], ["Ga", 0.1667, 0.3333, 0.1113], ["Ga", 0.3333, 0.6667, 0.1113], ["Ga", 0.3333, 0.1667, 0.1113], ["Ga", 0.5, 0.5, 0.1113], ["Ga", 0.6667, 0.8333, 0.1113], ["Ga", 0.5, 0.0, 0.1113], ["Ga", 0.6667, 0.3333, 0.1113], ["Ga", 0.8333, 0.6667, 0.1113], ["Ga", 0.8333, 0.1667, 0.1113], ["N", 0.1667, 0.6667, 0.125], ["N", 0.3333, 1.0, 0.125], ["N", 0.1667, 0.1667, 0.125], ["N", 0.3333, 0.5, 0.125], ["N", 0.5, 0.8333, 0.125], ["N", 0.5, 0.3333, 0.125], ["N", 0.6667, 0.6667, 0.125], ["N", 0.8333, 1.0, 0.125], ["N", 0.6667, 0.1667, 0.125], ["N", 0.8333, 0.5, 0.125], ["N", 0.0, 0.8333, 0.125], ["N", 1.0, 0.3333, 0.125], ["Ga", 0.1667, 0.6667, 0.167], ["Ga", 0.3333, 1.0, 0.167], ["Ga", 0.1667, 0.1667, 0.167], ["Ga", 0.3333, 0.5, 0.167], ["Ga", 0.5, 0.8333, 0.167], ["Ga", 0.5, 0.3333, 0.167], ["Ga", 0.6667, 0.6667, 0.167], ["Ga", 0.8333, 1.0, 0.167], ["Ga", 0.6667, 0.1667, 0.167], ["Ga", 0.8333, 0.5, 0.167], ["Ga", 0.0, 0.8333, 0.167], ["Ga", 1.0, 0.3333, 0.167], ["N", 0.0, 0.5, 0.1807], ["N", 0.1667, 0.8333, 0.1807], ["N", 0.0, 0.0, 0.1807], ["N", 0.1667, 0.3333, 0.1807], ["N", 0.3333, 0.6667, 0.1807], ["N", 0.3333, 0.1667, 0.1807], ["N", 0.5, 0.5, 0.1807], ["N", 0.6667, 0.8333, 0.1807], ["N", 0.5, 0.0, 0.1807], ["N", 0.6667, 0.3333, 0.1807], ["N", 0.8333, 0.6667, 0.1807], ["N", 0.8333, 0.1667, 0.1807], ["Ga", 0.0, 0.5, 0.2226], ["Ga", 0.1667, 0.8333, 0.2226], ["Ga", 0.0, 0.0, 0.2226], ["Ga", 0.1667, 0.3333, 0.2226], ["Ga", 0.3333, 0.6667, 0.2226], ["Ga", 0.3333, 0.1667, 0.2226], ["Ga", 0.5, 0.5, 0.2226], ["Ga", 0.6667, 0.8333, 0.2226], ["Ga", 0.5, 0.0, 0.2226], ["Ga", 0.6667, 0.3333, 0.2226], ["Ga", 0.8333, 0.6667, 0.2226], ["Ga", 0.8333, 0.1667, 0.2226], ["N", 0.1667, 0.6667, 0.2364], ["N", 0.3333, 1.0, 0.2364], ["N", 0.1667, 0.1667, 0.2364], ["N", 0.3333, 0.5, 0.2364], ["N", 0.5, 0.8333, 0.2364], ["N", 0.5, 0.3333, 0.2364], ["N", 0.6667, 0.6667, 0.2364], ["N", 0.8333, 1.0, 0.2364], ["N", 0.6667, 0.1667, 0.2364], ["N", 0.8333, 0.5, 0.2364], ["N", 0.0, 0.8333, 0.2364], ["N", 1.0, 0.3333, 0.2364], ["H", 0.3333, 1.0, 0.2582], ["H", 0.1667, 0.1667, 0.2582], ["H", 0.3333, 0.5, 0.2582], ["H", 0.5, 0.8333, 0.2582], ["H", 0.6667, 0.6667, 0.2582], ["H", 0.6667, 0.1667, 0.2582], ["H", 0.8333, 0.5, 0.2582], ["H", 0.0, 0.8333, 0.2582], ["H", 1.0, 0.3333, 0.2582], ["O", 0.1207, 0.2776, 0.6432], ["O", 0.7749, 0.0127, 0.8485], ["O", 0.7047, 0.5903, 0.7627], ["O", 0.323, 0.6748, 0.9602], ["O", 0.1014, 0.1359, 0.7406], ["Ga", 0.0271, 0.186, 0.7713], ["O", 0.0041, 0.9743, 0.6392], ["O", 0.6393, 0.1366, 0.8223], ["O", 0.4341, 0.4832, 0.8655], ["O", 0.6083, 0.1401, 0.8895], ["O", 0.6938, 0.7931, 0.7446], ["Ga", 0.1531, 0.0176, 0.7193], ["O", 0.2109, 0.8329, 0.6395], ["O", 0.612, 0.4385, 0.6953], ["Ga", 0.184, 0.518, 0.9384], ["O", 0.8724, 0.3353, 0.859], ["Ga", 0.8495, 0.8387, 0.6591], ["Ga", 0.3553, 0.0158, 0.7772], ["Ga", 0.3355, 0.0055, 0.9451], ["O", 0.3483, 0.9266, 0.9117], ["Ga", 0.6075, 0.857, 0.7217], ["O", 0.4883, 0.9147, 0.8586], ["O", 0.223, 0.7374, 0.7432], ["O", 0.188, 0.9521, 0.8002], ["O", 0.5001, 0.5054, 0.8023], ["O", 0.4281, 0.1809, 0.799], ["O", 0.5469, 0.7459, 0.825], ["O", 0.4786, 0.4437, 0.9628], ["Ga", 0.8387, 0.9724, 0.8164], ["Hf", 0.6252, 0.5948, 0.7218], ["O", 0.6047, 0.6082, 0.915], ["O", 0.1864, 0.1174, 0.9158], ["Hf", 0.8141, 0.0302, 0.9369], ["Ga", 0.7117, 0.322, 0.8764], ["O", 0.2165, 0.9146, 0.694], ["O", 0.9955, 0.021, 0.6902], ["Ga", 0.5603, 0.9302, 0.8203], ["O", 0.1967, 0.3398, 0.7826], ["O", 0.4812, 0.9005, 0.7368], ["Ga", 0.3756, 0.4412, 0.7708], ["O", 0.8298, 0.192, 0.9601], ["O", 0.6581, 0.3502, 0.6405], ["O", 0.1113, 0.2676, 0.8661], ["Ga", 0.731, 0.7425, 0.9384], ["Hf", 0.6404, 0.7199, 0.787], ["O", 0.1847, 0.3674, 0.9622], ["O", 0.005, 0.0425, 0.7963], ["O", 0.8812, 0.8857, 0.9199], ["O", 0.7695, 0.3847, 0.8013], ["Hf", 0.8253, 0.3146, 0.726], ["Ga", 0.6507, 0.1909, 0.6595], ["Ga", 0.4235, 0.0201, 0.8768], ["Ga", 0.4338, 0.8244, 0.9302], ["Ga", 0.0567, 0.9646, 0.9361], ["O", 0.8508, 0.1329, 0.9011], ["Ga", 0.868, 0.372, 0.9406], ["O", 0.6944, 0.834, 0.6392], ["O", 0.3169, 0.0914, 0.8621], ["O", 0.7327, 0.7142, 0.6868], ["Ga", 0.816, 0.5277, 0.7765], ["O", 0.2815, 0.3997, 0.9105], ["O", 0.9838, 0.6846, 0.7861], ["Ga", 0.3746, 0.7635, 0.7651], ["O", 0.9109, 0.513, 0.7421], ["O", 0.8284, 0.7958, 0.8078], ["O", 0.4878, 0.6467, 0.7073], ["Ga", 0.3402, 0.0084, 0.6599], ["O", 0.3513, 0.1586, 0.964], ["O", 0.3393, 0.6582, 0.9088], ["O", 0.0535, 0.5096, 0.6433], ["Ga", 0.6688, 0.5119, 0.6582], ["Ga", 0.9968, 0.1597, 0.713], ["Ga", 0.4193, 0.5637, 0.831], ["O", 0.9939, 0.0512, 0.9624], ["O", 0.7786, 0.631, 0.9593], ["Ga", 0.8265, 0.2653, 0.8212], ["O", 0.6372, 0.2621, 0.7383], ["Hf", 0.4685, 0.2481, 0.7159], ["O", 0.6897, 0.9359, 0.792], ["O", 0.0177, 0.51, 0.9617], ["O", 0.2668, 0.2581, 0.8326], ["Ga", 0.5913, 0.2797, 0.8177], ["O", 0.5065, 0.0324, 0.6392], ["O", 0.2704, 0.181, 0.6953], ["O", 0.2388, 0.5171, 0.8309], ["O", 0.4551, 0.3102, 0.9123], ["O", 0.1477, 0.8864, 0.9579], ["O", 0.5999, 0.3514, 0.8529], ["Hf", 0.5246, 0.727, 0.6668], ["O", 0.2937, 0.1286, 0.6403], ["Ga", 0.4354, 0.5726, 0.8983], ["O", 0.0357, 0.8609, 0.7445], ["Ga", 0.6701, 0.0105, 0.879], ["O", 0.4633, 0.9632, 0.9615], ["Ga", 0.0473, 0.7004, 0.7483], ["O", 0.8203, 0.1997, 0.64], ["O", 0.774, 0.4191, 0.911], ["Ga", 0.1475, 0.1344, 0.6614], ["Hf", 0.2982, 0.2737, 0.8764], ["O", 0.6946, 0.3455, 0.9618], ["O", 0.6883, 0.8489, 0.9629], ["O", 0.9653, 0.2441, 0.8079], ["O", 0.4913, 0.127, 0.6857], ["Ga", 0.1482, 0.3336, 0.8235], ["Ga", 0.3304, 0.8621, 0.7122], ["O", 0.4065, 0.893, 0.7935], ["Ga", 0.9831, 0.3251, 0.6596], ["O", 0.6351, 0.9166, 0.6859], ["Ga", 0.0008, 0.8688, 0.7858], ["O", 0.525, 0.5377, 0.6436], ["O", 0.3628, 0.6675, 0.6372], ["Hf", 0.2968, 0.2902, 0.9425], ["O", 0.428, 0.6372, 0.7688], ["O", 0.3349, 0.7466, 0.6845], ["O", 0.6201, 0.9094, 0.9152], ["O", 0.0249, 0.4079, 0.9156], ["O", 0.336, 0.0652, 0.7413], ["O", 0.0235, 0.3219, 0.6976], ["Ga", 0.215, 0.6791, 0.6541], ["O", 0.8332, 0.6651, 0.6416], ["Ga", 0.9846, 0.2974, 0.8835], ["Ga", 0.2707, 0.1032, 0.8233], ["Hf", 0.6266, 0.4424, 0.9337], ["O", 0.8926, 0.1868, 0.7447], ["O", 0.7882, 0.2993, 0.6858], ["O", 0.452, 0.4058, 0.7395]]}, "structure_after_r2scan": {"lattice_angstrom": [[9.567, 5.524, 0.0], [-9.567, 5.524, 0.0], [0.0, 0.0, 46.661]], "sites_fractional": [["Ga", 0.0055, 0.4983, 0.6019], ["Ga", 0.1722, 0.8337, 0.6008], ["Ga", 0.0022, 0.9956, 0.5998], ["Ga", 0.1628, 0.3237, 0.6033], ["Ga", 0.3416, 0.6655, 0.5975], ["Ga", 0.3321, 0.162, 0.6014], ["Ga", 0.5022, 0.5025, 0.6036], ["Ga", 0.6734, 0.8334, 0.6004], ["Ga", 0.5024, 0.0013, 0.6002], ["Ga", 0.6674, 0.3351, 0.601], ["Ga", 0.8372, 0.666, 0.6017], ["Ga", 0.8317, 0.1667, 0.6009], ["N", 0.1703, 0.6647, 0.5874], ["N", 0.3353, 0.9993, 0.5865], ["N", 0.1676, 0.1642, 0.5873], ["N", 0.3316, 0.4908, 0.5882], ["N", 0.5076, 0.8367, 0.5868], ["N", 0.4981, 0.3334, 0.5886], ["N", 0.6691, 0.6641, 0.5871], ["N", 0.8374, 0.0026, 0.5874], ["N", 0.6677, 0.1691, 0.5867], ["N", 0.8392, 0.4996, 0.5883], ["N", 0.0037, 0.8289, 0.587], ["N", 0.0025, 0.332, 0.588], ["Ga", 0.1663, 0.6664, 0.5456], ["Ga", 0.3335, 0.0002, 0.5454], ["Ga", 0.1671, 0.167, 0.5458], ["Ga", 0.3331, 0.4969, 0.5461], ["Ga", 0.5019, 0.8349, 0.5453], ["Ga", 0.4993, 0.3337, 0.5465], ["Ga", 0.6667, 0.6658, 0.5459], ["Ga", 0.8338, 0.0007, 0.5457], ["Ga", 0.6668, 0.1673, 0.5455], ["Ga", 0.8344, 0.5003, 0.5462], ["Ga", 0.0002, 0.8322, 0.5456], ["Ga", 0.0008, 0.3334, 0.5461], ["N", 0.0, 0.5, 0.5319], ["N", 0.1667, 0.8333, 0.5319], ["N", 0.0, 0.0, 0.5319], ["N", 0.1667, 0.3333, 0.5319], ["N", 0.3333, 0.6667, 0.5319], ["N", 0.3333, 0.1667, 0.5319], ["N", 0.5, 0.5, 0.5319], ["N", 0.6667, 0.8333, 0.5319], ["N", 0.5, 0.0, 0.5319], ["N", 0.6667, 0.3333, 0.5319], ["N", 0.8333, 0.6667, 0.5319], ["N", 0.8333, 0.1667, 0.5319], ["Ga", 0.0, 0.5, 0.49], ["Ga", 0.1667, 0.8333, 0.49], ["Ga", 0.0, 0.0, 0.49], ["Ga", 0.1667, 0.3333, 0.49], ["Ga", 0.3333, 0.6667, 0.49], ["Ga", 0.3333, 0.1667, 0.49], ["Ga", 0.5, 0.5, 0.49], ["Ga", 0.6667, 0.8333, 0.49], ["Ga", 0.5, 0.0, 0.49], ["Ga", 0.6667, 0.3333, 0.49], ["Ga", 0.8333, 0.6667, 0.49], ["Ga", 0.8333, 0.1667, 0.49], ["N", 0.1667, 0.6667, 0.4763], ["N", 0.3333, 1.0, 0.4763], ["N", 0.1667, 0.1667, 0.4763], ["N", 0.3333, 0.5, 0.4763], ["N", 0.5, 0.8333, 0.4763], ["N", 0.5, 0.3333, 0.4763], ["N", 0.6667, 0.6667, 0.4763], ["N", 0.8333, 1.0, 0.4763], ["N", 0.6667, 0.1667, 0.4763], ["N", 0.8333, 0.5, 0.4763], ["N", 0.0, 0.8333, 0.4763], ["N", 1.0, 0.3333, 0.4763], ["Ga", 0.1667, 0.6667, 0.4343], ["Ga", 0.3333, 1.0, 0.4343], ["Ga", 0.1667, 0.1667, 0.4343], ["Ga", 0.3333, 0.5, 0.4343], ["Ga", 0.5, 0.8333, 0.4343], ["Ga", 0.5, 0.3333, 0.4343], ["Ga", 0.6667, 0.6667, 0.4343], ["Ga", 0.8333, 1.0, 0.4343], ["Ga", 0.6667, 0.1667, 0.4343], ["Ga", 0.8333, 0.5, 0.4343], ["Ga", 0.0, 0.8333, 0.4343], ["Ga", 1.0, 0.3333, 0.4343], ["N", 0.0, 0.5, 0.4206], ["N", 0.1667, 0.8333, 0.4206], ["N", 0.0, 0.0, 0.4206], ["N", 0.1667, 0.3333, 0.4206], ["N", 0.3333, 0.6667, 0.4206], ["N", 0.3333, 0.1667, 0.4206], ["N", 0.5, 0.5, 0.4206], ["N", 0.6667, 0.8333, 0.4206], ["N", 0.5, 0.0, 0.4206], ["N", 0.6667, 0.3333, 0.4206], ["N", 0.8333, 0.6667, 0.4206], ["N", 0.8333, 0.1667, 0.4206], ["Ga", 0.0, 0.5, 0.3787], ["Ga", 0.1667, 0.8333, 0.3787], ["Ga", 0.0, 0.0, 0.3787], ["Ga", 0.1667, 0.3333, 0.3787], ["Ga", 0.3333, 0.6667, 0.3787], ["Ga", 0.3333, 0.1667, 0.3787], ["Ga", 0.5, 0.5, 0.3787], ["Ga", 0.6667, 0.8333, 0.3787], ["Ga", 0.5, 0.0, 0.3787], ["Ga", 0.6667, 0.3333, 0.3787], ["Ga", 0.8333, 0.6667, 0.3787], ["Ga", 0.8333, 0.1667, 0.3787], ["N", 0.1667, 0.6667, 0.365], ["N", 0.3333, 1.0, 0.365], ["N", 0.1667, 0.1667, 0.365], ["N", 0.3333, 0.5, 0.365], ["N", 0.5, 0.8333, 0.365], ["N", 0.5, 0.3333, 0.365], ["N", 0.6667, 0.6667, 0.365], ["N", 0.8333, 1.0, 0.365], ["N", 0.6667, 0.1667, 0.365], ["N", 0.8333, 0.5, 0.365], ["N", 0.0, 0.8333, 0.365], ["N", 1.0, 0.3333, 0.365], ["H", 0.3333, 1.0, 0.3431], ["H", 0.1667, 0.1667, 0.3431], ["H", 0.3333, 0.5, 0.3431], ["H", 0.5, 0.8333, 0.3431], ["H", 0.6667, 0.6667, 0.3431], ["H", 0.6667, 0.1667, 0.3431], ["H", 0.8333, 0.5, 0.3431], ["H", 0.0, 0.8333, 0.3431], ["H", 1.0, 0.3333, 0.3431], ["Ga", 0.0017, 0.5058, 0.0004], ["Ga", 0.1577, 0.8372, 0.9982], ["Ga", 0.9976, 0.0087, 0.0007], ["Ga", 0.1649, 0.3403, 0.0012], ["Ga", 0.3319, 0.6711, 0.9995], ["Ga", 0.3374, 0.1656, 0.0033], ["Ga", 0.4944, 0.4945, 0.0008], ["Ga", 0.6665, 0.8333, 0.0021], ["Ga", 0.4966, 0.9951, 0.0003], ["Ga", 0.6674, 0.3332, 0.0007], ["Ga", 0.8236, 0.6603, 0.9984], ["Ga", 0.8317, 0.1732, 0.0003], ["N", 0.1659, 0.675, 0.0132], ["N", 0.3285, 0.9945, 0.0142], ["N", 0.1696, 0.1721, 0.0137], ["N", 0.3332, 0.505, 0.0142], ["N", 0.4997, 0.8324, 0.0142], ["N", 0.5024, 0.333, 0.0153], ["N", 0.6614, 0.6632, 0.0138], ["N", 0.8311, 0.0058, 0.0143], ["N", 0.6618, 0.1639, 0.0138], ["N", 0.8337, 0.5025, 0.0139], ["N", 0.9903, 0.8338, 0.0119], ["N", 0.998, 0.3365, 0.0144], ["Ga", 0.1668, 0.6683, 0.0552], ["Ga", 0.3325, 0.9982, 0.0559], ["Ga", 0.1671, 0.1678, 0.0558], ["Ga", 0.3338, 0.5012, 0.0557], ["Ga", 0.4995, 0.8329, 0.0558], ["Ga", 0.5011, 0.3338, 0.0564], ["Ga", 0.6662, 0.6658, 0.0556], ["Ga", 0.8331, 0.0013, 0.0559], ["Ga", 0.6659, 0.1661, 0.0556], ["Ga", 0.8336, 0.5008, 0.0555], ["Ga", 0.9985, 0.8327, 0.0548], ["Ga", 0.9996, 0.3337, 0.0559], ["N", 0.0, 0.5, 0.0694], ["N", 0.1667, 0.8333, 0.0694], ["N", 0.0, 0.0, 0.0694], ["N", 0.1667, 0.3333, 0.0694], ["N", 0.3333, 0.6667, 0.0694], ["N", 0.3333, 0.1667, 0.0694], ["N", 0.5, 0.5, 0.0694], ["N", 0.6667, 0.8333, 0.0694], ["N", 0.5, 0.0, 0.0694], ["N", 0.6667, 0.3333, 0.0694], ["N", 0.8333, 0.6667, 0.0694], ["N", 0.8333, 0.1667, 0.0694], ["Ga", 0.0, 0.5, 0.1113], ["Ga", 0.1667, 0.8333, 0.1113], ["Ga", 0.0, 0.0, 0.1113], ["Ga", 0.1667, 0.3333, 0.1113], ["Ga", 0.3333, 0.6667, 0.1113], ["Ga", 0.3333, 0.1667, 0.1113], ["Ga", 0.5, 0.5, 0.1113], ["Ga", 0.6667, 0.8333, 0.1113], ["Ga", 0.5, 0.0, 0.1113], ["Ga", 0.6667, 0.3333, 0.1113], ["Ga", 0.8333, 0.6667, 0.1113], ["Ga", 0.8333, 0.1667, 0.1113], ["N", 0.1667, 0.6667, 0.125], ["N", 0.3333, 1.0, 0.125], ["N", 0.1667, 0.1667, 0.125], ["N", 0.3333, 0.5, 0.125], ["N", 0.5, 0.8333, 0.125], ["N", 0.5, 0.3333, 0.125], ["N", 0.6667, 0.6667, 0.125], ["N", 0.8333, 1.0, 0.125], ["N", 0.6667, 0.1667, 0.125], ["N", 0.8333, 0.5, 0.125], ["N", 0.0, 0.8333, 0.125], ["N", 1.0, 0.3333, 0.125], ["Ga", 0.1667, 0.6667, 0.167], ["Ga", 0.3333, 1.0, 0.167], ["Ga", 0.1667, 0.1667, 0.167], ["Ga", 0.3333, 0.5, 0.167], ["Ga", 0.5, 0.8333, 0.167], ["Ga", 0.5, 0.3333, 0.167], ["Ga", 0.6667, 0.6667, 0.167], ["Ga", 0.8333, 1.0, 0.167], ["Ga", 0.6667, 0.1667, 0.167], ["Ga", 0.8333, 0.5, 0.167], ["Ga", 0.0, 0.8333, 0.167], ["Ga", 1.0, 0.3333, 0.167], ["N", 0.0, 0.5, 0.1807], ["N", 0.1667, 0.8333, 0.1807], ["N", 0.0, 0.0, 0.1807], ["N", 0.1667, 0.3333, 0.1807], ["N", 0.3333, 0.6667, 0.1807], ["N", 0.3333, 0.1667, 0.1807], ["N", 0.5, 0.5, 0.1807], ["N", 0.6667, 0.8333, 0.1807], ["N", 0.5, 0.0, 0.1807], ["N", 0.6667, 0.3333, 0.1807], ["N", 0.8333, 0.6667, 0.1807], ["N", 0.8333, 0.1667, 0.1807], ["Ga", 0.0, 0.5, 0.2226], ["Ga", 0.1667, 0.8333, 0.2226], ["Ga", 0.0, 0.0, 0.2226], ["Ga", 0.1667, 0.3333, 0.2226], ["Ga", 0.3333, 0.6667, 0.2226], ["Ga", 0.3333, 0.1667, 0.2226], ["Ga", 0.5, 0.5, 0.2226], ["Ga", 0.6667, 0.8333, 0.2226], ["Ga", 0.5, 0.0, 0.2226], ["Ga", 0.6667, 0.3333, 0.2226], ["Ga", 0.8333, 0.6667, 0.2226], ["Ga", 0.8333, 0.1667, 0.2226], ["N", 0.1667, 0.6667, 0.2364], ["N", 0.3333, 1.0, 0.2364], ["N", 0.1667, 0.1667, 0.2364], ["N", 0.3333, 0.5, 0.2364], ["N", 0.5, 0.8333, 0.2364], ["N", 0.5, 0.3333, 0.2364], ["N", 0.6667, 0.6667, 0.2364], ["N", 0.8333, 1.0, 0.2364], ["N", 0.6667, 0.1667, 0.2364], ["N", 0.8333, 0.5, 0.2364], ["N", 0.0, 0.8333, 0.2364], ["N", 1.0, 0.3333, 0.2364], ["H", 0.3333, 1.0, 0.2582], ["H", 0.1667, 0.1667, 0.2582], ["H", 0.3333, 0.5, 0.2582], ["H", 0.5, 0.8333, 0.2582], ["H", 0.6667, 0.6667, 0.2582], ["H", 0.6667, 0.1667, 0.2582], ["H", 0.8333, 0.5, 0.2582], ["H", 0.0, 0.8333, 0.2582], ["H", 1.0, 0.3333, 0.2582], ["O", 0.117, 0.271, 0.6427], ["O", 0.7765, 0.0058, 0.8489], ["O", 0.7044, 0.5846, 0.7628], ["O", 0.3206, 0.6745, 0.9602], ["O", 0.0887, 0.1162, 0.7398], ["Ga", 0.0234, 0.1742, 0.7709], ["O", 0.0059, 0.9678, 0.6383], ["O", 0.6386, 0.1277, 0.8221], ["O", 0.431, 0.4768, 0.8654], ["O", 0.6085, 0.1346, 0.8892], ["O", 0.6927, 0.7875, 0.7445], ["Ga", 0.1625, 0.0104, 0.722], ["O", 0.213, 0.8291, 0.6396], ["O", 0.6097, 0.4329, 0.6952], ["Ga", 0.1821, 0.5164, 0.9385], ["O", 0.8712, 0.3288, 0.8589], ["Ga", 0.8492, 0.8445, 0.6603], ["Ga", 0.3566, 0.0095, 0.7777], ["Ga", 0.3357, 0.0021, 0.9449], ["O", 0.3478, 0.9208, 0.9118], ["Ga", 0.5998, 0.845, 0.7216], ["O", 0.488, 0.9091, 0.8586], ["O", 0.2147, 0.7135, 0.7441], ["O", 0.188, 0.943, 0.8004], ["O", 0.4998, 0.4988, 0.8023], ["O", 0.4272, 0.1728, 0.7995], ["O", 0.5432, 0.7389, 0.8243], ["O", 0.4749, 0.4395, 0.9626], ["Ga", 0.8383, 0.964, 0.8169], ["Hf", 0.623, 0.5879, 0.722], ["O", 0.6036, 0.6033, 0.9147], ["O", 0.1845, 0.1125, 0.9154], ["Hf", 0.8137, 0.0271, 0.9368], ["Ga", 0.7119, 0.3173, 0.8766], ["O", 0.2227, 0.9068, 0.6952], ["O", 0.9694, 0.0097, 0.6873], ["Ga", 0.559, 0.9227, 0.8202], ["O", 0.1954, 0.327, 0.7817], ["O", 0.4703, 0.8848, 0.7367], ["Ga", 0.3754, 0.4341, 0.7709], ["O", 0.831, 0.1901, 0.9598], ["O", 0.6605, 0.3519, 0.6402], ["O", 0.1104, 0.2638, 0.8655], ["Ga", 0.7291, 0.7386, 0.9382], ["Hf", 0.6406, 0.7136, 0.7867], ["O", 0.1827, 0.3662, 0.9619], ["O", 0.0046, 0.0335, 0.7965], ["O", 0.8801, 0.8818, 0.9198], ["O", 0.7666, 0.3747, 0.8015], ["Hf", 0.8232, 0.3057, 0.726], ["Ga", 0.651, 0.1923, 0.6592], ["Ga", 0.4234, 0.0141, 0.8769], ["Ga", 0.4338, 0.8203, 0.9303], ["Ga", 0.0557, 0.96, 0.9358], ["O", 0.8512, 0.1285, 0.9011], ["Ga", 0.8672, 0.3694, 0.9405], ["O", 0.6918, 0.8304, 0.6394], ["O", 0.3164, 0.0847, 0.8624], ["O", 0.7261, 0.7031, 0.6858], ["Ga", 0.8107, 0.5173, 0.7771], ["O", 0.2787, 0.3927, 0.9101], ["O", 0.9792, 0.6731, 0.7873], ["Ga", 0.3702, 0.7518, 0.7661], ["O", 0.9044, 0.5028, 0.7424], ["O", 0.8263, 0.7872, 0.808], ["O", 0.486, 0.6386, 0.7074], ["Ga", 0.3407, 0.0063, 0.6604], ["O", 0.3501, 0.1552, 0.9636], ["O", 0.3384, 0.6526, 0.9091], ["O", 0.0514, 0.5021, 0.6424], ["Ga", 0.6724, 0.5147, 0.6586], ["Ga", 0.9853, 0.1438, 0.7127], ["Ga", 0.4177, 0.5566, 0.8309], ["O", 0.9959, 0.05, 0.962], ["O", 0.7772, 0.6281, 0.9592], ["Ga", 0.8257, 0.2575, 0.8212], ["O", 0.6346, 0.2533, 0.738], ["Hf", 0.4694, 0.2437, 0.716], ["O", 0.6911, 0.9301, 0.7921], ["O", 0.0161, 0.5089, 0.9614], ["O", 0.2649, 0.2494, 0.8326], ["Ga", 0.5896, 0.2702, 0.8184], ["O", 0.506, 0.0325, 0.6389], ["O", 0.2574, 0.1632, 0.6953], ["O", 0.2377, 0.5102, 0.8285], ["O", 0.4533, 0.3056, 0.9125], ["O", 0.1477, 0.8829, 0.9577], ["O", 0.5983, 0.3443, 0.8532], ["Hf", 0.5203, 0.7146, 0.6665], ["O", 0.2915, 0.1235, 0.6402], ["Ga", 0.433, 0.5655, 0.8983], ["O", 0.039, 0.8507, 0.7454], ["Ga", 0.6698, 0.0047, 0.8788], ["O", 0.4654, 0.9628, 0.9613], ["Ga", 0.0433, 0.6869, 0.7499], ["O", 0.8187, 0.1982, 0.6394], ["O", 0.7721, 0.415, 0.9109], ["Ga", 0.1406, 0.1252, 0.6612], ["Hf", 0.2956, 0.2663, 0.8762], ["O", 0.6932, 0.3419, 0.9618], ["O", 0.687, 0.8455, 0.9627], ["O", 0.9639, 0.2368, 0.8073], ["O", 0.4924, 0.1318, 0.6847], ["Ga", 0.1468, 0.3252, 0.8226], ["Ga", 0.3172, 0.8299, 0.7121], ["O", 0.4064, 0.8857, 0.7935], ["Ga", 0.9807, 0.3183, 0.6598], ["O", 0.6213, 0.9045, 0.6857], ["Ga", 0.9999, 0.8585, 0.7869], ["O", 0.524, 0.534, 0.6433], ["O", 0.3649, 0.6696, 0.6363], ["Hf", 0.2928, 0.2855, 0.9424], ["O", 0.4292, 0.6293, 0.768], ["O", 0.3169, 0.7128, 0.6852], ["O", 0.6196, 0.9042, 0.915], ["O", 0.0237, 0.4054, 0.9153], ["O", 0.3366, 0.0679, 0.7428], ["O", 0.0195, 0.3098, 0.6975], ["Ga", 0.211, 0.6706, 0.6532], ["O", 0.8337, 0.6658, 0.6413], ["Ga", 0.985, 0.2936, 0.8835], ["Ga", 0.269, 0.0942, 0.8236], ["Hf", 0.6241, 0.4375, 0.9336], ["O", 0.888, 0.176, 0.7447], ["O", 0.7889, 0.2972, 0.6858], ["O", 0.4507, 0.3998, 0.7392]]}, "definitions": "The barrier for holes is the channel's valence edge less the insulator's, and that for electrons is the insulator's conduction edge less the channel's. By our own rule, the glass's valence edge passes over one filled level for every 20 anions, which in oxides usually puts it 0.2 to 0.7 eV under the highest, and with nitrogen can put it further. Its conduction edge passes over up to as many empty levels that are spread over fewer than ten atoms.", "run_times": ["r²SCAN and HSE06 on the channel's crystal (4 atoms): 11 s on 16 vCPUs (Intel Xeon).", "melt, quench and vibrations of the glass with PET-MAD, 6 runs (117 atoms): 2,492 to 3,789 s each on 4 vCPUs (AMD EPYC).", "r²SCAN relaxation of the glass in the DFT code, 6 runs (117 atoms): 137 to 521 s each on 16 vCPUs (AMD EPYC, Intel Xeon).", "levels of the glass in the DFT code, once with HSE06 and twice with dielectric-dependent PBE0, 6 runs (117 atoms): 489 to 868 s each on 16 vCPUs (AMD EPYC).", "melt and quench of the insulator on the channel with PET-MAD, 10 runs (294 atoms): 1,114 to 2,622 s each on 16 vCPUs (AMD EPYC).", "r²SCAN relaxation of the stack in the DFT code, 10 runs (384 atoms): 369 to 1,720 s each on 16 vCPUs (AMD EPYC, Intel Xeon)."]}